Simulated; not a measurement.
{"series": "H on the dangling bonds in a stack of SiO₂ on relaxed Si₀.₅Ge₀.₅(001)", "what_changes": "the site", "about": "These values are gathered from the members' own records, and the series may have further members that aren't given here. A pair of members is compared in the methods that have both. The methods disagree on it if two put it in opposite orders, each by more than any stated margin, and it's otherwise too close to tell if one is within that margin. Signs are counted likewise. A percentage is null where the mean size is within the margin. Agreement between methods doesn't show that they're right.", "quantities": [{"quantity": "the binding energy against the free atoms or radicals, in eV, with the Fermi level at mid-gap in Si₀.₅Ge₀.₅", "methods_and_checks": ["Plane-wave PAW DFT, with waves that fade out about a cutoff of 510 eV and end at 561, the one k-point (¼, ¼, ¼) and 0.01 eV of Gaussian smearing. The meta-GGA r²SCAN and the screened hybrid HSE06 each relaxed all the atoms, at a fixed lattice. The learned potential PET-MAD proposed the forms. Each defect is in its lowest held charge, and a group such as OH is whole unless a note says otherwise. A layer's band edges are calculated apart, in the same functional on a k-mesh, and lined up by the potential at its inner atoms. They are the bulk material's, and lack a thin layer's confinement, though a monolayer's are those of the lone sheet. A crystal's have r²SCAN's shift from spin–orbit coupling, which nothing else has, and a glass's lie in the tails of its bands. Against 10 measured activation energies of H₂'s reaction with dangling bonds and of the H's loss, with zero-point terms, HSE06 was 0.35 eV off on average (16% of their size). That missed our marks, but beat predicting no change between like cases. The others' mean misses were: HISS 0.36 eV (17%), r²SCAN 0.39 eV (18%). At the Si and Ge of a channel, its barriers counted from H₂ in the gas were on average 0.33 eV too low (21%), and its energies to free an H atom 0.48 eV too high (18%). Some of the measured barriers count from H₂ dissolved in the oxide, which could move that first error by 0.1 eV (6%) either way. Those are all in Si, SiGe, SiC or SiO₂, and no other material's, passivant's or step's energy was checked. r²SCAN's anharmonic X–H stretches were on average 2.6% from 12 measured ones, some of them on free surfaces. That failed our check, as it did no better between like cases than predicting no change. Against 10 measured levels of dangling bonds at Si and SiC under SiO₂, HSE06 was 0.58 eV off on average (28% of the gap). That failed our check, as it did no better between like cases than predicting no change. On Si its +1/0 levels were on average 0.31 eV too low (28%), and its 0/−1 levels 0.13 eV too high (12%). On SiC those of a C adatom over a second-layer C, which may not be the measured centre, were 2.01 eV too high (62%). Against 46 measured levels of main-group defects in bulk crystals, placed in the middle of such stacks' channels, HSE06 gave a value for 43, and was 0.13 eV off on average (7% of the gap). That missed our marks, but beat predicting no change between like cases. Against 24 measured levels of transition metals placed likewise, HSE06 was 0.18 eV off on average (13% of the gap). That passed our check. Against 9 measured levels in insulators, which are less surely assigned, HSE06 gave a value for 7, and was 0.54 eV off on average (8% of the insulator's calculated gap), mostly too low. That missed our marks, but beat predicting no change between like cases. Against 36 measured valence offsets at insulators, HSE06 was 0.73 eV off on average (36% of their size), mostly too low. That missed our marks, but beat predicting no change between like cases. HSE06's isotropic hyperfine couplings were a median of 22% from 9 measured ones. That missed our marks, but beat predicting no change between like cases. For SiO₂ on relaxed Si₀.₅Ge₀.₅(001), the HSE06 barrier for electrons from Si₀.₅Ge₀.₅ into amorphous SiO₂, as a mean over its interfaces, is 0.82 eV (27%) under one laboratory's measurement. "], "members": [{"member": "a dangling bond on Ge, backed by two Si and one Ge, at H106, 0.9 Å into the Si₀.₅Ge₀.₅ from interface 1, relaxed Si₀.₅Ge₀.₅(001) under SiO₂", "note": "At mid-gap HSE06 has the charge −1 when bare, and 0 with the passivant.", "HSE06": 3.1, "HISS": 3.34, "r²SCAN": 3.09}, {"member": "a dangling bond on Ge, backed by two Si and one Ge, at H107, 1.4 Å into the Si₀.₅Ge₀.₅ from interface 1, relaxed Si₀.₅Ge₀.₅(001) under SiO₂", "HSE06": 3.04, "HISS": 3.14, "r²SCAN": 3.09}, {"member": "a dangling bond on Ge, backed by two Si and one Ge, at H109, 0.5 Å into the Si₀.₅Ge₀.₅ from interface 2, relaxed Si₀.₅Ge₀.₅(001) under SiO₂", "note": "At mid-gap HSE06 has the charge −1 when bare, and 0 with the passivant.", "HSE06": 2.97, "HISS": 3.21, "r²SCAN": 2.94}, {"member": "a dangling bond on Ge, backed by two Si and one Ge, at H112, 0.6 Å into the Si₀.₅Ge₀.₅ from interface 2, relaxed Si₀.₅Ge₀.₅(001) under SiO₂", "HSE06": 3.17, "HISS": 3.25, "r²SCAN": 3.16}], "agreement": {"margin": 0.05, "all methods": {"on_each_member's_sign": {"agree": 4, "disagree": 0}, "on_each_pair's_order": {"agree": 2, "disagree": 2, "too_close_to_tell": 2}}, "HISS against HSE06": {"on_each_member's_sign": {"agree": 4, "disagree": 0}, "on_each_pair's_order": {"agree": 3, "disagree": 2, "too_close_to_tell": 1}, "mean_difference": 0.165, "mean_absolute_difference_as_percent_of_the_mean_size": 5.4, "mean_absolute_difference_in_changes_between_members_as_percent_of_their_mean_size": 93.9}, "r²SCAN against HSE06": {"on_each_member's_sign": {"agree": 4, "disagree": 0}, "on_each_pair's_order": {"agree": 5, "disagree": 0, "too_close_to_tell": 1}, "mean_difference": 0.0, "mean_absolute_difference_as_percent_of_the_mean_size": 0.8, "mean_absolute_difference_in_changes_between_members_as_percent_of_their_mean_size": 36.4}}}, {"quantity": "the energy that passivation takes up, in eV, with atoms exchanged with their elements and the Fermi level at mid-gap in Si₀.₅Ge₀.₅", "methods_and_checks": ["Plane-wave PAW DFT, with waves that fade out about a cutoff of 510 eV and end at 561, the one k-point (¼, ¼, ¼) and 0.01 eV of Gaussian smearing. The meta-GGA r²SCAN and the screened hybrid HSE06 each relaxed all the atoms, at a fixed lattice. The learned potential PET-MAD proposed the forms. Each defect is in its lowest held charge, and a group such as OH is whole unless a note says otherwise. A layer's band edges are calculated apart, in the same functional on a k-mesh, and lined up by the potential at its inner atoms. They are the bulk material's, and lack a thin layer's confinement, though a monolayer's are those of the lone sheet. A crystal's have r²SCAN's shift from spin–orbit coupling, which nothing else has, and a glass's lie in the tails of its bands. Against 10 measured activation energies of H₂'s reaction with dangling bonds and of the H's loss, with zero-point terms, HSE06 was 0.35 eV off on average (16% of their size). That missed our marks, but beat predicting no change between like cases. The others' mean misses were: HISS 0.36 eV (17%), r²SCAN 0.39 eV (18%). At the Si and Ge of a channel, its barriers counted from H₂ in the gas were on average 0.33 eV too low (21%), and its energies to free an H atom 0.48 eV too high (18%). Some of the measured barriers count from H₂ dissolved in the oxide, which could move that first error by 0.1 eV (6%) either way. Those are all in Si, SiGe, SiC or SiO₂, and no other material's, passivant's or step's energy was checked. r²SCAN's anharmonic X–H stretches were on average 2.6% from 12 measured ones, some of them on free surfaces. That failed our check, as it did no better between like cases than predicting no change. Against 10 measured levels of dangling bonds at Si and SiC under SiO₂, HSE06 was 0.58 eV off on average (28% of the gap). That failed our check, as it did no better between like cases than predicting no change. On Si its +1/0 levels were on average 0.31 eV too low (28%), and its 0/−1 levels 0.13 eV too high (12%). On SiC those of a C adatom over a second-layer C, which may not be the measured centre, were 2.01 eV too high (62%). Against 46 measured levels of main-group defects in bulk crystals, placed in the middle of such stacks' channels, HSE06 gave a value for 43, and was 0.13 eV off on average (7% of the gap). That missed our marks, but beat predicting no change between like cases. Against 24 measured levels of transition metals placed likewise, HSE06 was 0.18 eV off on average (13% of the gap). That passed our check. Against 9 measured levels in insulators, which are less surely assigned, HSE06 gave a value for 7, and was 0.54 eV off on average (8% of the insulator's calculated gap), mostly too low. That missed our marks, but beat predicting no change between like cases. Against 36 measured valence offsets at insulators, HSE06 was 0.73 eV off on average (36% of their size), mostly too low. That missed our marks, but beat predicting no change between like cases. HSE06's isotropic hyperfine couplings were a median of 22% from 9 measured ones. That missed our marks, but beat predicting no change between like cases. For SiO₂ on relaxed Si₀.₅Ge₀.₅(001), the HSE06 barrier for electrons from Si₀.₅Ge₀.₅ into amorphous SiO₂, as a mean over its interfaces, is 0.82 eV (27%) under one laboratory's measurement. "], "members": [{"member": "a dangling bond on Ge, backed by two Si and one Ge, at H106, 0.9 Å into the Si₀.₅Ge₀.₅ from interface 1, relaxed Si₀.₅Ge₀.₅(001) under SiO₂", "note": "At mid-gap HSE06 has the charge −1 when bare, and 0 with the passivant.", "HSE06": -0.84, "HISS": -1.07, "r²SCAN": -0.76}, {"member": "a dangling bond on Ge, backed by two Si and one Ge, at H107, 1.4 Å into the Si₀.₅Ge₀.₅ from interface 1, relaxed Si₀.₅Ge₀.₅(001) under SiO₂", "HSE06": -0.78, "HISS": -0.88, "r²SCAN": -0.75}, {"member": "a dangling bond on Ge, backed by two Si and one Ge, at H109, 0.5 Å into the Si₀.₅Ge₀.₅ from interface 2, relaxed Si₀.₅Ge₀.₅(001) under SiO₂", "note": "At mid-gap HSE06 has the charge −1 when bare, and 0 with the passivant.", "HSE06": -0.7, "HISS": -0.95, "r²SCAN": -0.6}, {"member": "a dangling bond on Ge, backed by two Si and one Ge, at H112, 0.6 Å into the Si₀.₅Ge₀.₅ from interface 2, relaxed Si₀.₅Ge₀.₅(001) under SiO₂", "HSE06": -0.9, "HISS": -0.98, "r²SCAN": -0.82}], "agreement": {"margin": 0.05, "all methods": {"on_each_member's_sign": {"agree": 4, "disagree": 0}, "on_each_pair's_order": {"agree": 2, "disagree": 2, "too_close_to_tell": 2}}, "HISS against HSE06": {"on_each_member's_sign": {"agree": 4, "disagree": 0}, "on_each_pair's_order": {"agree": 3, "disagree": 2, "too_close_to_tell": 1}, "mean_difference": -0.165, "mean_absolute_difference_as_percent_of_the_mean_size": 20.5, "mean_absolute_difference_in_changes_between_members_as_percent_of_their_mean_size": 97.0}, "r²SCAN against HSE06": {"on_each_member's_sign": {"agree": 4, "disagree": 0}, "on_each_pair's_order": {"agree": 5, "disagree": 0, "too_close_to_tell": 1}, "mean_difference": 0.0725, "mean_absolute_difference_as_percent_of_the_mean_size": 9.0, "mean_absolute_difference_in_changes_between_members_as_percent_of_their_mean_size": 31.8}}}]}